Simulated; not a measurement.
{"formula": "La3Cu3Ga8", "space_group": "Immm", "property": "electric field gradients and quadrupole couplings", "method": {"name": "r²SCAN", "program": "dft", "known_error": "In our tests on 74 crystals, 83 quadrupole couplings of various elements lay typically 10% from the measured ones, and within 25% four times in five, though small ones can be far off."}, "notes": ["The gradients are for atoms at rest. Vzz is the tensor's principal value of largest size. A coupling is the size of eQVzz/h, for the isotope's tabulated quadrupole moment Q (Stone, IAEA, INDC(NDS)-0833, 2021). A site's number counts its element's sites in the structure's order."], "caution": "Some of these results are doubtful; see the notes after them.", "structure": {"cell": {"a": 4.41, "b": 9.393, "c": 12.884}, "sites": [["La", "2a", 0, 0, 0], ["La", "4i", 0, 0, 0.3019], ["Cu", "2d", 0.5, 0, 0.5], ["Cu", "4h", 0, 0.1922, 0.5], ["Ga", "8l", 0, 0.2873, 0.1318], ["Ga", "8l", 0, 0.3605, 0.345]], "relaxed_in": "r²SCAN", "starting_structure": "a calculated one from the Alexandria database"}, "values": {"sites": {"La1": {"Vzz_1e21_V_per_m2": 3.94, "asymmetry": 0.93, "isotope": "139La", "quadrupole_coupling_size_MHz": 19.6, "highest_NQR_line_MHz": 3.81}, "La2": {"Vzz_1e21_V_per_m2": 7.2, "asymmetry": 0.27, "isotope": "139La", "quadrupole_coupling_size_MHz": 35.9, "highest_NQR_line_MHz": 7.63}, "Cu1": {"Vzz_1e21_V_per_m2": 2.72, "asymmetry": 0.2, "Vzz_axis": "along b", "isotope": "63Cu", "quadrupole_coupling_size_MHz": 14.5, "highest_NQR_line_MHz": 7.28}, "Cu2": {"Vzz_1e21_V_per_m2": 1.02, "asymmetry": 0.37, "Vzz_axis": "along c", "isotope": "63Cu", "quadrupole_coupling_size_MHz": 5.45, "highest_NQR_line_MHz": 2.79}, "Ga1": {"Vzz_1e21_V_per_m2": -5.7, "asymmetry": 0.76, "isotope": "69Ga", "quadrupole_coupling_size_MHz": 23.6, "highest_NQR_line_MHz": 12.9}, "Ga2": {"Vzz_1e21_V_per_m2": 2.95, "asymmetry": 0.32, "isotope": "69Ga", "quadrupole_coupling_size_MHz": 12.2, "highest_NQR_line_MHz": 6.21}}}, "ground_state": {"method": "r²SCAN", "program": "dft", "energy_above_hull_meV_per_atom": 100, "magnetic_order": "none"}, "notes_on_the_results": {"notes": ["By Löwdin's projections, Cu1's d orbitals hold 9.70 electrons, and dxy + dx²−y² − (dxz + dyz)/2 − dz² is +0.05, with z along the axis of Vzz; Cu2's d orbitals hold 9.71 electrons, and dxy + dx²−y² − (dxz + dyz)/2 − dz² is +0.04, with z along the axis of Vzz. These counts move charge from anions to cations, so they compare only between sites with like neighbours, and to about 0.03 electron. A positive imbalance makes Vzz more positive, but uneven p orbitals, which aren't counted, often outweigh it.", "At La1, La2, Ga1 and Ga2, a coarser mesh of k-points may change the gradient by up to a quarter, or by 0.04 × 10²¹ V/m² where it is small.", "Where the asymmetry is near 1, Vzz's sign and axis say little."]}, "run_times": {"this_property": ["r²SCAN single point with electric field gradients, 2 runs (14 atoms): 11 s (400 k-points) and 20 s (675 k-points) on 16 vCPUs (AMD EPYC).", "r²SCAN single point (14 atoms, 400 k-points): 34 s on 16 vCPUs (Intel Xeon).", "Together these used 17 vCPU-minutes."]}}